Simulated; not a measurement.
{"conductor": "OsSi (CsCl type)", "space_group": "Pm-3m (221)", "shape": "a free-standing (110) film", "atoms_in_the_bare_cut's_repeat": "Os3Si3", "nominal_thickness_nm_at_r²SCAN's_lattice": 0.62, "series": ["The (110) films of OsSi (CsCl type)", "Conductors' bare films of about 0.7 nm in thickness"], "about": "The ballistic conductance counts the channels that are open along the current, with the atoms at rest. It's the most that this perfect periodic structure could pass, with ideal contacts, and isn't a resistivity: a real line conducts far less once it's longer than a mean free path, and roughness can scatter its surface's states most.", "method": "Plane-wave PAW DFT in VASP, in r²SCAN, PBEsol, RPBE and PBEsol+SOC, at 450 eV, with the datasets Si and Os, about 15 Å of vacuum and no dipole correction. The structure is r²SCAN's, and in PBEsol and RPBE it's scaled evenly to that method's own bulk volume, without being relaxed again. PBEsol+SOC adds spin–orbit coupling to PBEsol's converged potential, without further self-consistency. The self-consistent run, which gives the work function, has a Gaussian smearing of 0.06 eV, and k-points that span 60 Å or more. In its fixed potential we took the bands and their slopes at 1841 k-points in r²SCAN, on a mesh that is 4 times as fine near the Fermi level. Our own script then continued each level linearly across its cell of that mesh, found the chemical potential at 300 K, and averaged the number of open channels over the electrons' energies. The bulk's values are calculated likewise, along the same direction. The nominal thickness is that of a layer that holds the conductor's atoms at the bulk's mean volume for an atom. The excess energy is at 0 K, over as much of the bulk crystal as its atoms make. 1 fΩ m² is 10⁻¹⁵ Ω m², and one quantum is 77.5 µS.", "structure_found_by": "It's a flat cut through the crystal. It keeps r²SCAN's bulk lattice along its plane, in the shortest repeat. PBEsol relaxed all its atoms, both as cut and from a shaken start with no symmetry. The shaken one ended 0.010 eV lower, and r²SCAN then relaxed that. Longer repeats and other packings weren't searched, so it needn't be the lowest form, and a real film might reconstruct or break up. r²SCAN's relaxation has 0.1 eV of smearing, and k-points that span 40 Å or more. With those it also tried a start with parallel moments and one with mixed signs. No moment of 0.1 μB stayed that lowers the cell by 3 meV, so the final runs start with no spin.", "tests": "Our sums gave free electrons' exact conductance within 1% in one, two and three dimensions, but they can miscount at a node or a small gap, usually upwards, unless the mesh there is very fine. Several metals' bulk conductances are within about 1% of those that a second code, our DFT code, gave by another method, and CoSi's and CuAl2's within 3%. A finer mesh moved most tested bulks' by at most about 1%. In seven films, of Cu, Ru, Mo, NiAl, MoP, CoSi and NbAs, a cutoff of 600 eV, 5 Å more vacuum, denser k-points or a finer mesh for the bands moved r²SCAN's conductance by at most 1.1%, its excess energy by 0.4% and its work function by 0.03 eV (0.7%). ", "lab_check": "The conductance hasn't been checked against measurements. The work functions missed our check, on 24 clean faces of ten elements, in films of 1.5 nm or more, against Derry, Kern and Worth's recommended values (as arXiv:1902.07811 quotes them). On average r²SCAN's were 0.28 eV (5.9%) off, PBEsol's 0.20 eV (4.2%) and RPBE's 0.41 eV (8.7%), mostly too low, where our mark was 5%. Their changes between faces were 38 to 43% off, against a mark of 35%, though about 89% had the right sign.", "results": {"r²SCAN": {"ballistic_conductance_along": {"[001]": {"in_quanta_of_2e2_over_h_per_nm_of_width": 7.78, "per_area_of_the_cross_section_per_fOhm_m2": 0.967, "the_bulk's_per_fOhm_m2": 0.434, "over_the_bulk's": 2.23, "quanta_with_the_chemical_potential_shifted_by_eV": {"-0.2": 7.37, "-0.1": 8.28, "+0.1": 7.59, "+0.2": 7.78}, "conductivity_over_the_bulk's_if_all_states_had_one_lifetime": 1.11}, "[1-10]": {"in_quanta_of_2e2_over_h_per_nm_of_width": 6.31, "per_area_of_the_cross_section_per_fOhm_m2": 0.784, "the_bulk's_per_fOhm_m2": 0.457, "over_the_bulk's": 1.72, "quanta_with_the_chemical_potential_shifted_by_eV": {"-0.2": 6.73, "-0.1": 6.67, "+0.1": 6.15, "+0.2": 5.96}, "conductivity_over_the_bulk's_if_all_states_had_one_lifetime": 1.12}}, "density_of_states_at_the_chemical_potential_per_eV_and_atom_of_the_conductor": 0.492, "the_bulk's_density_of_states": 0.127, "work_function_eV": 5.05, "excess_energy_eV_per_atom": 0.494, "excess_energy_per_nominal_surface_J_m2": 1.94}, "PBEsol": {"lengths_scaled_by": 0.9995, "ballistic_conductance_along": {"[001]": {"in_quanta_of_2e2_over_h_per_nm_of_width": 8.25, "per_area_of_the_cross_section_per_fOhm_m2": 1.03, "the_bulk's_per_fOhm_m2": 0.445, "over_the_bulk's": 2.31, "quanta_with_the_chemical_potential_shifted_by_eV": {"-0.2": 7.4, "-0.1": 8.52, "+0.1": 7.61, "+0.2": 7.8}, "conductivity_over_the_bulk's_if_all_states_had_one_lifetime": 1.07}, "[1-10]": {"in_quanta_of_2e2_over_h_per_nm_of_width": 6.6, "per_area_of_the_cross_section_per_fOhm_m2": 0.82, "the_bulk's_per_fOhm_m2": 0.47, "over_the_bulk's": 1.74, "quanta_with_the_chemical_potential_shifted_by_eV": {"-0.2": 6.83, "-0.1": 6.81, "+0.1": 6.35, "+0.2": 6.28}, "conductivity_over_the_bulk's_if_all_states_had_one_lifetime": 1.09}}, "density_of_states_at_the_chemical_potential_per_eV_and_atom_of_the_conductor": 0.61, "the_bulk's_density_of_states": 0.135, "work_function_eV": 5.11, "excess_energy_eV_per_atom": 0.542, "excess_energy_per_nominal_surface_J_m2": 2.13}, "RPBE": {"lengths_scaled_by": 1.0104, "ballistic_conductance_along": {"[001]": {"in_quanta_of_2e2_over_h_per_nm_of_width": 7.95, "per_area_of_the_cross_section_per_fOhm_m2": 0.978, "the_bulk's_per_fOhm_m2": 0.456, "over_the_bulk's": 2.15, "quanta_with_the_chemical_potential_shifted_by_eV": {"-0.2": 7.3, "-0.1": 8.13, "+0.1": 7.5, "+0.2": 7.69}, "conductivity_over_the_bulk's_if_all_states_had_one_lifetime": 1.0}, "[1-10]": {"in_quanta_of_2e2_over_h_per_nm_of_width": 6.45, "per_area_of_the_cross_section_per_fOhm_m2": 0.793, "the_bulk's_per_fOhm_m2": 0.481, "over_the_bulk's": 1.65, "quanta_with_the_chemical_potential_shifted_by_eV": {"-0.2": 6.82, "-0.1": 6.73, "+0.1": 6.23, "+0.2": 6.07}, "conductivity_over_the_bulk's_if_all_states_had_one_lifetime": 1.02}}, "density_of_states_at_the_chemical_potential_per_eV_and_atom_of_the_conductor": 0.608, "the_bulk's_density_of_states": 0.145, "work_function_eV": 4.89, "excess_energy_eV_per_atom": 0.43, "excess_energy_per_nominal_surface_J_m2": 1.66}, "PBEsol+SOC": {"lengths_scaled_by": 0.9995, "ballistic_conductance_along": {"[001]": {"in_quanta_of_2e2_over_h_per_nm_of_width": 8.44, "per_area_of_the_cross_section_per_fOhm_m2": 1.05, "the_bulk's_per_fOhm_m2": 0.355, "over_the_bulk's": 2.96, "quanta_with_the_chemical_potential_shifted_by_eV": {"-0.2": 6.5, "-0.1": 7.25, "+0.1": 7.5, "+0.2": 7.21}, "conductivity_over_the_bulk's_if_all_states_had_one_lifetime": 1.48}, "[1-10]": {"in_quanta_of_2e2_over_h_per_nm_of_width": 5.49, "per_area_of_the_cross_section_per_fOhm_m2": 0.682, "the_bulk's_per_fOhm_m2": 0.342, "over_the_bulk's": 1.99, "quanta_with_the_chemical_potential_shifted_by_eV": {"-0.2": 5.76, "-0.1": 5.49, "+0.1": 5.24, "+0.2": 5.11}, "conductivity_over_the_bulk's_if_all_states_had_one_lifetime": 1.28}}, "density_of_states_at_the_chemical_potential_per_eV_and_atom_of_the_conductor": 0.732, "the_bulk's_density_of_states": 0.122}}, "agreement_on_the_conductance_per_area": {"[001]": {"range_across_methods_as_percent_of_their_mean": 8, "it_is": "above the bulk's in every method"}, "[1-10]": {"range_across_methods_as_percent_of_their_mean": 18, "it_is": "above the bulk's in every method"}}, "inside_the_film": {"about": "In r²SCAN. The shares of the conductance along [001] weigh each state by its projections on the atoms' spheres, which favour d orbitals.", "layers": 3, "spacings_of_the_top_layers_in_the_bulk_and_here_A": [[2.079, 2.05], [2.079, 2.049]], "percent_of_the_conductance_by_layer_from_the_top": [["OsSi", 39.7], ["OsSi", 20.7], ["OsSi", 39.7]]}, "structure_in_r²SCAN": {"repeat_A": [[2.9396, 0.0, 0.0], [0.0, 4.1573, 0.0]], "currents'_directions": {"[001]": [1.0, 0.0, 0.0], "[1-10]": [0.0, 1.0, 0.0]}, "atoms_A": [["Os", 2.907, 2.082, 7.583], ["Si", 1.459, 0.003, 7.446], ["Os", 3.052, 0.003, 9.564], ["Si", 1.48, 2.082, 9.564], ["Os", 2.906, 2.082, 11.545], ["Si", 1.457, 0.003, 11.683]]}, "run_times": ["r²SCAN relaxation of a bulk crystal, in VASP, 2 runs (2 atoms): 11 to 23 s each on 16 vCPUs (AMD EPYC, Intel Xeon).", "r²SCAN bands of a bulk crystal, in VASP (2 atoms): 184 s on 16 vCPUs (Intel Xeon).", "PBEsol relaxation of a bulk crystal, in VASP, 2 runs (2 atoms): 5 to 8 s each on 16 vCPUs (AMD EPYC).", "PBEsol bands of a bulk crystal, in VASP (2 atoms): 75 s on 16 vCPUs (AMD EPYC).", "RPBE relaxation of a bulk crystal, in VASP, 2 runs (2 atoms): 6 to 12 s each on 16 vCPUs (AMD EPYC).", "RPBE bands of a bulk crystal, in VASP (2 atoms): 102 s on 16 vCPUs (AMD EPYC).", "PBEsol bands with spin–orbit coupling of a bulk crystal, in VASP (2 atoms): 356 s on 16 vCPUs (AMD EPYC).", "PBEsol relaxation of a film, in VASP, 2 runs (6 atoms): 116 to 170 s each on 16 vCPUs (AMD EPYC).", "r²SCAN relaxation of a film, in VASP (6 atoms): 330 s on 16 vCPUs (AMD EPYC).", "r²SCAN single point of a film, in VASP, 2 runs (6 atoms): 129 to 164 s each on 16 vCPUs (AMD EPYC, Intel Xeon).", "r²SCAN bands of a film, in VASP (6 atoms): 2,030 s on 16 vCPUs (AMD EPYC).", "r²SCAN single point of a bulk crystal, in VASP (2 atoms): 52 s on 16 vCPUs (AMD EPYC).", "PBEsol bands of a film, in VASP (6 atoms): 841 s on 16 vCPUs (AMD EPYC).", "PBEsol single point of a bulk crystal, in VASP (2 atoms): 32 s on 16 vCPUs (Intel Xeon).", "RPBE bands of a film, in VASP (6 atoms): 854 s on 16 vCPUs (AMD EPYC).", "RPBE single point of a bulk crystal, in VASP (2 atoms): 55 s on 16 vCPUs (Intel Xeon).", "PBEsol bands with spin–orbit coupling of a film, in VASP (6 atoms): 2,227 s on 16 vCPUs (AMD EPYC)."]}